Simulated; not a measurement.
{"formula": "BaAgTeF", "space_group": "P4/nmm", "property": "point defect", "of": {"defect": "V on Ag's site"}, "method": {"name": "r²SCAN+rVV10 supercell at one k-point, searched from several starting structures in PBEsol, relaxed in VASP, given its energies by single points in our DFT code, corrected for its size, and set against HSE06's band edges", "program": "VASP 6.6.1 for the supercells' structures, with our DFT code for their energies, our DFT code for the band edges and the permittivity, and pydefect 0.10.1 for the correction", "known_error": "Twenty-nine levels of Ti to Cu, nearly all in tetrahedral semiconductors, were 0.2 eV from measured ones on average, but both in gaps of over 3.5 eV were 0.8 too high; formation energies were 0.5 eV off for Schottky and Frenkel pairs, nearly all in halides, and a like calculation of neutral oxygen vacancies was 0.8 eV off. All those tests but the oxygen vacancies' had VASP's energies for the supercells, and not our DFT code's. The cells weren't relaxed again in our DFT code, which would usually change the energies only slightly. A capture's relaxation and emission peak are more sensitive to that."}, "notes": ["Charges from +4 to −4 were calculated, in a supercell of 48 atoms whose images lie 10.1 Å apart. There, at one mean-value k-point, away from Γ, VASP relaxed 50 defect structures with PBEsol, and then, with r²SCAN+rVV10, the best at each charge that the defect held. A relaxation stops, often at its first step in the second functional, once it is predicted to gain under 4 meV more in the first or 8 meV in the second, and that gain is counted. One that runs out of steps may have up to 50 meV left. The size correction (after Kumagai and Oba) uses a static permittivity of 12.3 to 13.2 by axis.", "Where V has a partly filled d or f shell, its levels are less sure, since r²SCAN misplaces such a shell.", "The remaining notes are on the crystal's structure and ground state.", "r²SCAN+rVV10 puts Cu's and Ag's filled d levels too high, so such a compound's gap is typically 0.6 to 1.1 eV too narrow, and can close.", "With spin–orbit coupling a gap in r²SCAN+rVV10 is usually too narrow, so it needn't be nearer the real one than the gap without."], "caution": "Some of these results are doubtful; see the notes after them.", "structure": {"origin_choice": 2, "cell": {"a": 4.529, "c": 9.544}, "sites": [["Ag", "2a", 0.75, 0.25, 0], ["Ba", "2c", 0.25, 0.25, 0.3538], ["Te", "2c", 0.25, 0.25, 0.8129], ["F", "2b", 0.75, 0.25, 0.5]], "relaxed_in": "r²SCAN+rVV10", "starting_structure": "a calculated one from the Materials Project"}, "values": {"host_band_gap_eV": 2.52, "stable_charges": [2, 1, 0, -1], "transition_levels": [{"charges": "+2/+1", "above_valence_band_eV": 0.32, "below_conduction_band_eV": 2.2}, {"charges": "+1/0", "above_valence_band_eV": 1.43, "below_conduction_band_eV": 1.09}, {"charges": "0/-1", "above_valence_band_eV": 2.09, "below_conduction_band_eV": 0.43}], "formation_energy_with_fermi_level_at_valence_band_top_eV": {"+2": -0.18, "+1": 0.14, "0": 1.57, "-1": 3.66, "-2": 6.39, "-3": 9.3}, "formation_energy_with_fermi_level_in_mid_gap_eV": 1.4, "growth_for_these_energies": {"favours_the_defect": "most", "chemical_potentials_from_elements_at_0_K_eV": {"V": -0.56, "Ag": 0.0}, "in_equilibrium_with": ["elemental Ag", "solid VTe from the Materials Project", "solid Ba₂TeF₂ from Alexandria"]}, "unpaired_electrons": {"+2": 2, "+1": 3, "0": 4, "-1": 5}, "capture_of_a_carrier": {"charge_before": 0, "captures": "hole", "zero_phonon_line_eV": 1.43, "relaxation_energy_eV": 0.31, "mean_phonon_energy_meV": 14, "huang_rhys_factor": null, "classical_barrier_to_nonradiative_capture_eV": null, "emission_peak_if_radiative_eV": 1.12, "emission_width_at_300_K_eV": 0.3}}, "ground_state": {"method": "r²SCAN+rVV10", "program": "our DFT code", "energy_above_hull_meV_per_atom": 0, "magnetic_order": "none"}, "notes_on_the_results": {"notes": ["Aligned by the mean electrostatic potential, HSE06's valence-band top lies 0.31 eV below r²SCAN+rVV10's, and its conduction-band bottom 0.16 eV above r²SCAN+rVV10's, whose gap is 2.05 eV with the supercell's settings. These values leave out spin–orbit coupling, which narrows the ground state's gap by 0.20 eV. Unless it is said below, a deep level stays put while those edges move, so its depth changes by that edge's shift.", "The formation energies and levels are from single points in our DFT code with r²SCAN+rVV10, at the same k-point, on the structures that VASP relaxed: the perfect cell's and the defect's at charges of +4, +2, +1, 0, −1, −2, −3 and −4. The elements' energies are our DFT code's too, as the chemical potentials are. The structures, the spins, the orbitals that decide which states count and the relaxation that follows a capture are VASP's. So are r²SCAN's own gap and band edges above. Any other structure's energy is VASP's, plus the two codes' difference at the nearest of those charges.", "At a charge of +2, with two unpaired electrons and 89% of the atoms' spin on one V, it has 4 Te at 2.68 Å and 4 Ag at 3.29 Å, where Ag had 4 Te at 2.88 Å and 4 Ag at 3.20 Å. At a charge of +1, with three unpaired electrons and 96% of the atoms' spin on one V, it has 4 Te at 2.73 to 2.79 Å and 4 Ag at 3.17 to 3.39 Å, where Ag had 4 Te at 2.88 Å and 4 Ag at 3.20 Å. At a charge of 0, with four unpaired electrons and 94% of the atoms' spin on one V, it has 4 Te at 2.81 to 2.84 Å and 4 Ag at 3.21 Å, where Ag had 4 Te at 2.88 Å and 4 Ag at 3.20 Å. At a charge of −1, with five unpaired electrons and 88% of the atoms' spin on one V, it has 4 Te at 2.88 Å and 4 Ag at 3.09 to 3.14 Å, where Ag had 4 Te at 2.88 Å and 4 Ag at 3.20 Å.", "At a charge of 0 the defect can capture a hole from the valence-band top, which frees 1.43 eV. The atoms then move, by 3.2 amu^½ Å in mass-weighted distance, and give 0.31 eV to phonons, so the emission peaks at 1.12 eV. Of that relaxation, 0.17 eV is the correction for the cell's size, mostly for the ions' polarisation beyond it. The motion and its forces are only those within the cell. By the forces that set off that motion, the phonons' mean energy is 14 meV. That makes the band 0.15 eV wide at half its height in the cold, and 0.30 eV at 300 K. The classical barrier to capture and the Huang–Rhys factor are too sensitive to the small forces that were left on the initial structure to be given. Any error in HSE06's gap passes into these energies. Stiff modes rule the phonons' mean energy, so a Huang–Rhys factor made from it would be a lower bound. This isn't the light of a transition within V's own d or f shells, which wasn't calculated. In our tests in GaN, this method's emission peaks were 0.15 to 0.9 eV too low.", "With the Fermi level at the valence-band top, the formation energy is 1.43 eV at a charge of +4 and 12.55 eV at −4. By these runs those charges are never stable, and in a larger cell the defect may not keep them.", "F₂ is taken as no richer than at 1000 K and 1 bar, and all else is at 0 K. With the Fermi level less than 0.09 eV above the valence-band top its energy is below zero, so it would form until it had pushed the Fermi level back.", "Only the nearest neighbours are listed, so longer bonds may be left out. HSE06 often makes so wide a gap too narrow, by a few tenths of an eV or, in the widest, by over 2 eV, so levels may lie further from one edge or both than is given, and one just inside the true gap may be missed. The edges' error also passes into the formation energies of charged states, and of those with a shallow or localised carrier."]}, "run_times": {"this_property": ["Our DFT code, r²SCAN single point, 2 runs (8 atoms): 11 s (75 k-points) and 11 s (192 k-points) on 4 vCPUs (AMD EPYC).", "Our DFT code, r²SCAN single point with band energies, 2 runs (8 atoms, 75 k-points): 9 s (bands at 3 k-points) and 17 s (bands at 58 k-points) on 4 vCPUs (AMD EPYC).", "Our DFT code, HSE06 single point with band energies (8 atoms, 75 k-points, bands at 2 k-points): 44 s on 16 vCPUs (AMD EPYC).", "Our DFT code, r²SCAN single point with band energies (8 atoms, 147 k-points, bands at 4 k-points): 9 s on 4 vCPUs (AMD EPYC).", "Our DFT code, r²SCAN DFPT Γ-point phonons, permittivity and Born charges with their ground state (8 atoms, 72 k-points, further k-points of its own for the field's response): 36 s on 16 vCPUs (AMD EPYC).", "pydefect, finite-size charge corrections, 55 runs: 2 to 3 s each on 4 vCPUs, summing to 2.1 min.", "Our DFT code, r²SCAN+rVV10 single point, 9 runs (48 atoms, 1 k-point): from 29 s to 2.4 min (spin-polarised) on 4 vCPUs (Intel Xeon), summing to 12 min.", "Our DFT code, r²SCAN+rVV10 single point with band energies (8 atoms, 147 k-points, bands at 4 k-points): 12 s on 4 vCPUs (Intel Xeon).", "Its runs, timed or not, include those on the perfect crystal, and any on an element, but not those behind its hull of competing phases."]}}